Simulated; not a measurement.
{"formula": "Zr2Pd9Ag", "space_group": "P4/mmm", "property": "relaxed structure and formation energy", "method": {"name": "r²SCAN", "program": "dft", "known_error": "On alloys and other crystals with few anions or none in our tests, it missed measured formation enthalpies by 0.05 eV per atom and volumes by 1.5% on average. Its competing phases and elements may have used any of our builds. Put on one zero, their energies agreed within 0.13 meV per atom in nine of ten, but about one magnetic run in fifty ended in another state."}, "notes": ["A learned potential took the relaxation's first steps, and DFT finished it. No distortion of lower symmetry was looked for, except any that an order of spins or orbitals brings, so the crystal may be unstable against one.", "The hull is built from a list of measured and predicted phases of these elements, in the same method. Most of those were relaxed by a learned potential and then loosely by DFT, which in a few left the potential's cell as it was.", "In our tests the cohesive energies of 22 transition metals missed by 0.4 eV per atom on average, and a compound carries its elements' errors in proportion.", "The states at the Fermi level are averaged over about 0.1 eV.", "A label such as Pd1 counts that element's sites, in the structure's order.", "The formation energy is relative to ω-Zr (lower in r²SCAN than its usual form), fcc Pd (ferromagnetic in r²SCAN, unlike the real metal; the moments lower that metal by about 10 meV per Pd atom) and fcc Ag.", "Our list of phases has no other structure of this formula, so none was compared."], "structure": {"cell": {"a": 3.992, "c": 11.946}, "sites": [["Zr", "2g", 0, 0, 0.3278], ["Pd", "1c", 0.5, 0.5, 0], ["Pd", "2e", 0, 0.5, 0.5], ["Pd", "2h", 0.5, 0.5, 0.3358], ["Pd", "4i", 0, 0.5, 0.17], ["Ag", "1a", 0, 0, 0]], "relaxed_in": "r²SCAN", "before_relaxation": {"source": "a calculated one from the Alexandria database", "space_group": "P4/mmm", "cell": {"a": 4.032, "c": 12.048}, "sites": [["Zr", "2g", 0, 0, 0.328], ["Pd", "1c", 0.5, 0.5, 0], ["Pd", "2e", 0, 0.5, 0.5], ["Pd", "2h", 0.5, 0.5, 0.3356], ["Pd", "4i", 0, 0.5, 0.1697], ["Ag", "1a", 0, 0, 0]]}}, "values": {"formation_energy_eV_per_atom": -0.607, "energy_above_hull_meV_per_atom": 1, "cohesive_energy_eV_per_atom": 4.87, "band_gap_eV": 0.0, "states_at_fermi_level_per_eV_per_atom": 0.36, "unenhanced_sommerfeld_coefficient_mJ_per_K2_per_mol_of_atoms": 0.85, "density_g_per_cm3": 10.89, "volume_Å3_per_atom": 15.86, "magnetic_order": "none", "dimensions_of_bonding": 3, "is_polar": false, "nearest_neighbours_Å": {"Zr–Pd": 2.75, "Pd–Pd": 2.8, "Pd–Ag": 2.82}, "neighbours": {"Zr": "12 Pd (4 at 2.75, 4 at 2.82 and 4 at 2.87 Å) [cuboctahedron]", "Pd1": "4 Ag at 2.82 Å and 8 Pd at 2.85 Å [cuboctahedron]", "Pd2": "8 Pd (4 at 2.80 and 4 at 2.82 Å) and 4 Zr at 2.87 Å [cuboctahedron]", "Pd3": "8 Pd (4 at 2.80 and 4 at 2.81 Å) and 4 Zr at 2.82 Å [cuboctahedron]", "Pd4": "2 Zr at 2.75 Å, 8 Pd (2 at 2.81, 4 at 2.82 and 2 at 2.85 Å) and 2 Ag at 2.85 Å [cuboctahedron]", "Ag": "12 Pd (4 at 2.82 and 8 at 2.85 Å) [cuboctahedron]"}, "shortest_distances_of_other_pairs_Å": {"Zr–Ag": 3.92, "Zr–Zr": 3.99, "Ag–Ag": 3.99}, "lowest_mixture_of_other_formulas": [{"formula": "Zr3Pd12Ag", "space_group": "P4/mmm", "share_of_atoms": 0.444, "formation_energy_eV_per_atom": -0.669, "structure_is_by_analogy": true}, {"formula": "ZrPd5", "space_group": "Cmmm", "share_of_atoms": 0.333, "formation_energy_eV_per_atom": -0.617, "structure_is_by_analogy": true}, {"formula": "ZrPd5Ag2", "space_group": "I4/mmm", "share_of_atoms": 0.222, "formation_energy_eV_per_atom": -0.473, "structure_is_from": "Alexandria"}], "energy_above_that_mixture_meV_per_atom": 1}, "notes_on_the_results": {"notes": ["The relaxed crystal is itself among the listed phases, one from Alexandria.", "No lower state came from starting with parallel or opposed spins."]}, "run_times": {"relaxation_and_ground_state": ["The learned potential PET-MAD, first guess at the structure, which DFT may not use (12 atoms): 17 s on 4 vCPUs (AMD EPYC).", "r²SCAN single point, 9 runs (12 atoms): from 11 s (243 k-points, light settings) to 22 s (486 k-points) on 4 vCPUs (AMD EPYC), summing to 2.4 min.", "r²SCAN single point, 3 runs (24 atoms, spin-polarised, light settings): from 9 s (98 k-points) to 19 s (128 k-points) on 16 vCPUs (AMD EPYC), summing to 43 s.", "r²SCAN relaxation, 2 runs (12 atoms): 10 s (196 k-points, 6 steps) and 11 s (486 k-points, 4 steps) on 16 vCPUs (AMD EPYC).", "r²SCAN single point with band energies (12 atoms, 256 k-points, bands at 126 k-points): 12 s on 16 vCPUs (AMD EPYC).", "Together these used 31 vCPU-minutes."]}}